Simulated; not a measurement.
{"formula": "Mn2CuAl", "space_group": "P4mm", "property": "optical response and colour of a metal", "method": {"name": "r²SCAN", "program": "dft", "known_error": "In our tests on 21 metals, its reflectance near 633 nm missed the measured one by 4 percentage points in the median, but by 19 to 28 in copper, TiN and AuAl₂, and in an earlier test by 38 in VN."}, "notes": ["The spectrum is that of independent particles, without local fields or spin–orbit coupling. The free electrons' damping isn't calculated, but taken as 0.1 eV. The transitions between bands are smeared by 0.1 eV, and their lifetimes, which would smooth peaks and dips, are left out.", "A reflectance is a flat surface's at normal incidence, and the colour is that of its mirror reflection in daylight. They and ε are means over polarisations. The film is free-standing and has that mean ε, and the sunlight is AM1.5G. The sphere is far smaller than the wavelength, and a value for a range is a mean over photon energy.", "r²SCAN puts the filled d bands of Cu too high, so any transitions from them begin too low, in a true metal by some tenths of an eV. These are the figures of the magnetic order that is given, and can change much with that order. The plasma energy and colour can be far off if the moments are false.", "The lowest plasmon is taken as the first energy at which ε₁ rises through zero with an ε₂ under 2, or under 5 if that zero is sharp. The strongest peak of energy loss can lie far higher. Over 8 eV ε₁ often grazes zero, so the plasmon can be many eV wide, and another zero could have counted. Its energy hasn't been tested against measurement.", "The remaining notes are on the crystal's structure and ground state.", "r²SCAN can give a metal moments that are too large, or that the real one lacks, and can choose the wrong order.", "r²SCAN's large moments on Mn made several metals' volumes over 5% too large in our tests."], "values": {"unscreened_plasma_energy_of_free_electrons_eV": 4.09, "least_unscreened_plasma_energy_over_polarisations_eV": 3.48, "polarisation_of_plasmon_and_onset": "across c", "lowest_plasmon_eV": 15.8, "interband_onset_eV": null, "reflectance_percent": {"450 nm": 50, "550 nm": 50, "633 nm": 50, "650 nm": 50}, "permittivity_at_633_nm": {"ε1": 1.8, "ε2": 18}, "interband_ε2": {"0.5 eV": 60, "0.75 eV": 52, "1 eV": 42, "1.25 eV": 28, "1.5 eV": 20, "2 eV": 18, "3 eV": 13, "5 eV": 11}, "colour_CIELAB": {"L*": 76, "a*": 1, "b*": 1, "C*": 2}, "sunlight_absorbed_by_an_opaque_piece_percent": 43, "daylight_through_a_10_nm_film_percent": 27, "width_of_hyperbolic_range_eV": 0.0, "absorption_of_a_small_sphere_in_water_um2_per_um3": {"400 to 700 nm": 16, "700 to 1350 nm": 5.9}, "mean_interband_ε2_from_800_to_2500_nm": 40}, "structure": {"cell": {"a": 2.991, "c": 6.017}, "sites": [["Mn", "1a", 0, 0, 0], ["Mn", "1b", 0.5, 0.5, 0.2436], ["Cu", "1a", 0, 0, 0.4899], ["Al", "1b", 0.5, 0.5, 0.7299]], "relaxed_in": "r²SCAN", "starting_structure": "a calculated one from the Alexandria database"}, "ground_state": {"method": "r²SCAN", "program": "dft", "energy_above_hull_meV_per_atom": 67, "magnetic_order": "ferrimagnetic"}, "notes_on_the_results": {"notes": ["The free electrons' plasma energy is 4.09 eV (4.4 across c and 3.5 along c). The plasmon is given for light polarised across c, where the crystal conducts best. That polarisation's ε₁ first rises through zero at 1.64 eV, but with an ε₂ of 17 that is too damped to count as a plasmon. The lowest zero that is sharp, or has little loss, is the plasmon at 15.80 eV.", "Up to 8 eV, the mean ε₂ of the transitions between bands has a local peak of 60 at 0.6 eV. For light polarised across c, the ε₂ of the transitions between bands is already over 1 at 0.3 eV, the lowest energy that is looked at, so no onset is given. A clear window, in which it stays under 1 just above the plasmon, is looked for only where the plasmon lies under 5 eV.", "At 633 nm, by axis, ε is 3.3 + 20i across c and −1.0 + 13i along c. Depending on the polarisation, it reflects 51% across c and 49% along c, a contrast of 2 points.", "The absorption of a small sphere of it in water has no strong, clear peak between 0.5 and 5 eV, but rises to 50 μm² per μm³ by 5 eV. The sphere's plasmon needs ε₁ near −3.5 and a small ε₂.", "From 3.69 eV to 4.50 eV, ε₁ is negative for one polarisation and positive for another, and that is the widest of several such stretches. But to count as hyperbolic it has to be larger in size than ε₂ in both, and no such range is 0.05 eV wide. Within that stretch it comes nearest at 3.78 eV, where ε is −1.7 + 16i across c and 1.4 + 14i along c."]}, "run_times": {"this_property": ["r²SCAN single point with independent-particle optics (4 atoms, 3,872 k-points, 968-point k-mesh for the optics, 56 bands, k·p interpolation between the k-points, spin-polarised): 3.2 min on 4 vCPUs (Intel Xeon)."]}}